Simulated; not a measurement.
{"formula": "Bi2CdS4", "space_group": "C2/m", "property": "the gap in a hybrid made for molecules, with unscreened exchange at long range", "method": {"name": "a long-range corrected hybrid, starting from the crystal as relaxed in r²SCAN+rVV10", "program": "dft", "settings": {"hybrid": "LC-wPBE"}, "run_in": "LC-ωPBE", "as_run": ["The DFT code calculated the crystal as relaxed in r²SCAN+rVV10, with no atom moved, in LC-ωPBE, which has no exact exchange at short range and 100% at long range, on PBE."], "in_general": "CAM-B3LYP (Yanai et al., 2004) and LC-ωPBE (Vydrov and Scuseria, 2006) lack a crystal's screening. Spin–orbit coupling and zero-point motion are left out. Allowing for those, in our tests CAM-B3LYP's gaps were 1 to 3 eV too wide in semiconductors and main-group oxides, and LC-ωPBE's 4 to 5, reaching 5 and 7 with partly filled d shells. CAM-B3LYP was within about 1 eV in alkali halides and alkaline-earth fluorides. The DFT code gives the levels and the moments. Our own scripts find the band edges, taking levels between the k-mesh's points from a like hybrid of shorter range.", "caveats": ["Spin–orbit coupling, which is left out, may narrow this gap. In our tests on 266 insulators with bismuth, pooled over methods from PBE and r²SCAN to hybrids and G₀W₀, it took 0.45 eV off the gap in the median, and up to 1.7."]}, "notes": ["The DFT code calculated the crystal as relaxed in r²SCAN+rVV10, with no atom moved, in LC-ωPBE, which has no exact exchange at short range and 100% at long range, on PBE."], "values": {"band_gap_by_LC-ωPBE_in_eV": 6.24}, "structure": {"cell": {"a": 13.032, "b": 3.976, "c": 14.695, "beta": 116.31}, "sites": [["Bi", "4i", 0.2157, 0, 0.3683], ["Bi", "4i", 0.3485, 0, 0.1414], ["Cd", "2a", 0, 0, 0], ["Cd", "2c", 0, 0, 0.5], ["S", "4i", 0.0054, 0, 0.1762], ["S", "4i", 0.1761, 0, 0.6828], ["S", "4i", 0.3348, 0, 0.9573], ["S", "4i", 0.3933, 0, 0.5565]], "relaxed_in": "r²SCAN+rVV10", "starting_structure": "a calculated one from the Open Quantum Materials Database"}, "notes_on_the_results": {"notes": ["Band gap (LC-ωPBE): 6.24 eV, indirect, from a point near k = (0.01, 0.19, 0.01) to a point near k = (0.67, 0, 0). The least direct gap is 6.40 eV, at a point near k = (0.67, 0, 0). Spin–orbit coupling, which is left out, may narrow this gap. In our tests on 266 insulators with bismuth, pooled over methods from PBE and r²SCAN to hybrids and G₀W₀, it took 0.45 eV off the gap in the median, and up to 1.7. r²SCAN+rVV10's own gap is 1.62 eV, and its least direct gap is 1.78 eV. Here k is in the reciprocal axes of the conventional cell."]}, "run_times": {"this_calculation": ["LC-ωPBE single point (14 atoms, 36 k-points): 2.2 min on 16 vCPUs (AMD EPYC).", "The DFT code, double-range-separated hybrid single point with band energies (14 atoms, 36 k-points, bands at 12 k-points): 4.2 min on 16 vCPUs (AMD EPYC).", "Together these used 1.7 vCPU-hours."]}}